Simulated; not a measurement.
{"material": "amorphous SiO₂/largely crystalline HfO₂ with an oxide layer of 75% Ta and 25% Ce", "family": "dipole layers between amorphous silica and largely crystalline hafnia", "design": {"dopant": "Ce", "codopant": "Ta", "share": 75}, "added_cations_1e14_per_cm2": {"Ce": 1.81, "Ta": 5.44}, "method": "Learned potentials made this structure. NEP89 quenched the two films, and PET-MAD relaxed them, and then, with every mass set to 25 u, melted the middle of the stack at 5000 K, held it at 3200 K for 4.5 ps, cooled it to 1400 K in 9 ps and then to 100 K, and relaxed it. r²SCAN at 500 eV (PAW, Γ point, dipole correction) then relaxed it for up to 12 steps, towards 0.12 eV/Å. Atoms tagged 0 stayed where the potentials put them, and those tagged 2 moved as one body. The undoped stacks' and crystalline oxides' values were calculated beforehand in the DFT code, with the same PAW files. A threshold shift is the vacuum step of a blank, which is the same stack with a layer of HfO₂, less this stack's.", "check_against_measurements": "This method missed its check: for six elements, differences between mean shifts were 0.32 V off, where 0.25 was allowed and predicting no change gives 0.44. That supports a large change's direction, and not its size. The other quantities are unchecked. No measured shift was compared for Ce.", "limits": "There is no silicon channel, gate metal or fixed charge, and the layer was put at the interface by hand. The potentials have no explicit long-range electrostatics. PET-MAD's energies favour large dipoles more than r²SCAN's do, so it probably exaggerates differences between layers. The slab's free faces can set its gap. The melt's height is fixed by an assumed volume for each oxide, which the added thickness mostly repeats.", "note": "This is one small glass. Its step scatters from glass to glass by 0.6 to 1.2 V, depending on the layer, so only the mean of many is a prediction. A state's shares are as the DFT code divides it among the atoms, and another division would give other shares.", "zero_of_the_shifts": "The blank only adds HfO₂ to HfO₂, which should shift nothing, yet its vacuum step lies 0.26 ± 0.05 V from that of the stack with no layer, for an unknown cause. So the zero of these shifts is unsure by about that much, and those from the blank were mostly more negative than the measured ones.", "threshold_shift_of_all_cells_V": {"mean": -0.377, "standard_error": 0.063, "cells": 125, "mean_from_the_stack_with_no_layer": -0.113}, "r2SCAN": {"vacuum_step_hafnia_less_silica_eV": -1.977, "slab_gap_eV": 1.439, "highest_filled_state_shares": {"O": 0.93, "Si": 0.02, "Hf": 0.03, "Ta": 0.02, "Ce": 0.0}, "lowest_empty_state_shares": {"O": 0.04, "Si": 0.0, "Hf": 0.0, "Ta": 0.0, "Ce": 0.96}, "threshold_shift_V": 0.979, "largest_force_left_eV_per_angstrom": 0.095, "dopants": {"Ce": {"effective_coordination_number": 4.43, "oxygen_bond_angstrom": 2.222, "share_of_its_oxygens_on_Si": 0.18, "share_of_its_oxygens_on_Hf": 0.55}, "Ta": {"effective_coordination_number": 5.17, "oxygen_bond_angstrom": 1.947, "share_of_its_oxygens_on_Si": 0.21, "share_of_its_oxygens_on_Hf": 0.64}}, "Si_O_Si_bridges": 43, "oxygens_on_one_Si": 10, "O_O_bonds": 0}, "structure_from_the_learned_potentials": {"cell_angstrom": [10.5, 10.5, 30.0], "elements": "O O Si Si Si Si O Si O O O Si O O O O O O O O Si Si Si Si O O O O O O O Si O O O O O O Si O Si O O O Si Si Si Si O O Si Si Si O O O Si O O O O O O Si Si Si O O O O O O Hf O O O Hf O Hf O O Hf Hf O Hf O O O O Hf O Hf Hf O O O O O O O O O O O O O O O O Hf O O Hf Hf O Hf O O O O Hf Hf Hf O Hf Hf Hf Hf O O O O O O Hf O O O O Hf Hf O O Hf O O O Ta O O O O O Ta O O Ce O O Ce Ta O Ta Ta O O O O O O Ta", "tags": "010000111110011101010010010000100010011011011011111011111011000100110000112111222221222122211122112221212111111212222112121212211211222112112121111111111111111111111111111", "positions_angstrom": [[1.488, 1.186, 7.075], [4.344, 1.279, 10.393], [5.208, 3.607, 6.419], [2.001, 6.512, 8.64], [0.108, 1.765, 7.77], [2.524, 10.424, 6.849], [0.339, 3.87, 11.175], [0.285, 10.218, 11.547], [4.641, 3.531, 11.849], [6.551, 1.465, 12.081], [8.024, 10.152, 13.513], [10.142, 4.735, 8.069], [2.964, 9.984, 8.368], [0.398, 6.445, 13.483], [7.046, 9.596, 11.12], [9.698, 8.454, 15.076], [0.076, 7.246, 5.276], [2.386, 0.546, 15.402], [6.92, 10.474, 6.288], [8.01, 6.407, 13.896], [5.449, 0.636, 6.622], [6.545, 5.991, 6.561], [4.493, 5.128, 11.634], [3.738, 6.014, 6.284], [5.057, 3.62, 8.036], [6.503, 3.622, 10.042], [7.717, 6.801, 5.805], [5.443, 2.107, 5.942], [2.614, 6.814, 5.452], [1.752, 9.341, 5.917], [2.337, 7.242, 10.031], [5.653, 4.68, 9.099], [9.348, 0.839, 7.26], [1.266, 7.563, 7.644], [9.562, 9.983, 10.51], [9.539, 5.99, 7.249], [3.376, 6.123, 7.869], [4.15, 9.295, 10.296], [9.316, 4.309, 10.912], [9.103, 8.836, 6.39], [6.73, 10.377, 12.545], [0.289, 1.843, 9.353], [10.342, 3.314, 7.289], [0.553, 1.303, 11.812], [7.18, 2.353, 10.833], [9.23, 7.217, 6.205], [3.687, 2.279, 11.492], [9.446, 9.787, 14.224], [4.632, 5.441, 10.06], [9.119, 4.525, 9.318], [0.898, 2.441, 10.732], [4.172, 0.146, 9.247], [2.839, 8.53, 10.926], [8.465, 3.07, 11.485], [9.08, 5.621, 11.793], [1.615, 9.601, 10.893], [9.41, 5.724, 13.388], [7.96, 9.428, 8.485], [2.45, 2.761, 10.574], [7.684, 1.237, 9.752], [6.523, 4.466, 5.993], [3.907, 4.44, 5.856], [3.986, 0.092, 6.102], [8.048, 10.153, 9.961], [1.427, 7.761, 6.027], [8.323, 10.082, 7.058], [5.635, 5.983, 12.397], [2.974, 8.032, 12.494], [5.176, 6.732, 6.094], [1.083, 5.178, 8.68], [6.45, 5.825, 8.212], [5.37, 0.556, 8.241], [7.339, 9.715, 20.465], [7.808, 4.759, 19.284], [7.451, 4.329, 22.902], [0.179, 7.147, 18.599], [7.727, 1.104, 17.259], [4.935, 9.311, 16.793], [7.452, 8.11, 24.281], [0.456, 6.863, 22.7], [3.951, 4.334, 22.912], [5.702, 5.445, 23.185], [3.95, 8.113, 24.287], [9.003, 0.211, 21.071], [5.702, 0.201, 23.194], [0.451, 4.334, 22.911], [9.201, 1.564, 24.674], [4.072, 6.275, 19.157], [2.2, 1.569, 24.681], [3.951, 2.865, 24.305], [5.702, 1.566, 24.672], [0.12, 7.433, 20.557], [8.061, 5.235, 17.336], [0.944, 2.718, 19.92], [2.202, 9.261, 24.718], [2.201, 4.013, 24.724], [9.972, 4.233, 17.803], [9.509, 6.156, 16.281], [9.198, 4.009, 24.723], [0.454, 9.588, 22.901], [3.944, 1.616, 22.718], [5.787, 5.528, 21.118], [2.2, 6.818, 24.665], [3.0, 5.475, 12.134], [7.45, 1.611, 22.716], [4.264, 3.095, 15.739], [10.495, 9.597, 12.987], [1.994, 0.727, 18.235], [9.633, 4.38, 14.266], [2.172, 6.25, 18.621], [0.48, 9.489, 17.199], [3.939, 6.864, 22.701], [0.466, 7.67, 16.385], [0.453, 8.111, 24.286], [5.703, 9.257, 24.713], [2.201, 0.207, 23.199], [7.451, 9.584, 22.895], [1.224, 5.422, 20.238], [8.726, 8.124, 20.492], [3.95, 9.588, 22.902], [10.385, 1.114, 19.84], [0.451, 2.864, 24.306], [4.245, 7.49, 20.643], [9.202, 6.814, 24.653], [10.13, 4.191, 19.774], [9.201, 5.445, 23.185], [2.201, 5.451, 23.19], [7.416, 6.469, 20.371], [6.714, 1.966, 18.811], [5.704, 4.011, 24.724], [6.26, 7.76, 15.265], [8.973, 2.659, 20.458], [5.7, 6.817, 24.652], [0.453, 1.616, 22.719], [7.451, 2.862, 24.302], [9.292, 5.716, 21.069], [2.013, 4.5, 14.457], [9.2, 9.254, 24.711], [1.098, 2.647, 16.09], [2.71, 2.555, 14.713], [9.203, 0.201, 23.194], [0.771, 9.721, 20.112], [7.45, 6.857, 22.698], [0.318, 4.496, 15.883], [7.746, 3.256, 16.744], [3.199, 1.774, 12.949], [1.613, 5.783, 16.743], [6.656, 8.604, 16.977], [6.477, 1.418, 15.668], [7.126, 9.929, 18.526], [9.695, 1.206, 17.932], [2.468, 8.071, 17.684], [7.249, 7.074, 18.132], [0.837, 0.71, 16.519], [6.13, 8.104, 20.608], [2.055, 7.889, 14.988], [4.092, 8.957, 14.763], [5.994, 0.528, 21.117], [4.176, 6.509, 14.463], [6.858, 2.69, 20.647], [2.291, 9.482, 18.929], [2.188, 7.711, 20.345], [2.336, 6.39, 13.659], [6.182, 6.057, 14.241], [5.399, 9.842, 13.33], [3.908, 9.404, 19.801], [7.836, 9.788, 16.248], [9.978, 0.555, 15.161], [6.344, 5.233, 16.122], [6.379, 4.048, 13.926], [6.143, 3.246, 15.559]]}, "structure_after_r2SCAN": {"cell_angstrom": [10.5, 10.5, 30.0], "elements": "O O Si Si Si Si O Si O O O Si O O O O O O O O Si Si Si Si O O O O O O O Si O O O O O O Si O Si O O O Si Si Si Si O O Si Si Si O O O Si O O O O O O Si Si Si O O O O O O Hf O O O Hf O Hf O O Hf Hf O Hf O O O O Hf O Hf Hf O O O O O O O O O O O O O O O O Hf O O Hf Hf O Hf O O O O Hf Hf Hf O Hf Hf Hf Hf O O O O O O Hf O O O O Hf Hf O O Hf O O O Ta O O O O O Ta O O Ce O O Ce Ta O Ta Ta O O O O O O Ta", "tags": "010000111110011101010010010000100010011011011011111011111011000100110000112111222221222122211122112221212111111212222112121212211211222112112121111111111111111111111111111", "positions_angstrom": [[1.488, 1.186, 7.075], [4.319, 1.296, 10.382], [5.208, 3.607, 6.419], [2.001, 6.512, 8.64], [0.108, 1.765, 7.77], [2.524, 10.424, 6.849], [0.344, 3.907, 11.175], [0.274, 10.265, 11.517], [4.591, 3.597, 11.849], [6.501, 1.544, 12.019], [7.974, 10.28, 13.42], [10.142, 4.735, 8.069], [2.964, 9.984, 8.368], [0.326, 6.51, 13.649], [7.011, 9.657, 11.065], [9.576, 8.597, 15.022], [0.076, 7.246, 5.276], [2.325, 0.672, 15.384], [6.92, 10.474, 6.288], [7.96, 6.526, 13.807], [5.449, 0.636, 6.622], [6.545, 5.991, 6.561], [4.419, 5.182, 11.589], [3.738, 6.014, 6.284], [5.057, 3.62, 8.036], [6.501, 3.659, 10.053], [7.717, 6.801, 5.805], [5.443, 2.107, 5.942], [2.614, 6.814, 5.452], [1.752, 9.341, 5.917], [2.318, 7.272, 10.024], [5.653, 4.68, 9.099], [9.348, 0.839, 7.26], [1.266, 7.563, 7.644], [9.566, 9.996, 10.479], [9.539, 5.99, 7.249], [3.376, 6.123, 7.869], [4.156, 9.306, 10.296], [9.329, 4.362, 10.911], [9.103, 8.836, 6.39], [6.678, 10.462, 12.463], [0.29, 1.859, 9.354], [10.342, 3.314, 7.289], [0.526, 1.348, 11.809], [7.21, 2.405, 10.81], [9.23, 7.217, 6.205], [3.686, 2.305, 11.483], [9.371, 9.919, 14.15], [4.597, 5.447, 10.021], [9.117, 4.538, 9.319], [0.891, 2.476, 10.723], [4.172, 0.146, 9.247], [2.826, 8.564, 10.898], [8.457, 3.147, 11.508], [9.132, 5.711, 11.755], [1.623, 9.659, 10.891], [9.359, 5.798, 13.364], [7.96, 9.428, 8.485], [2.442, 2.793, 10.587], [7.741, 1.29, 9.744], [6.523, 4.466, 5.993], [3.907, 4.44, 5.856], [3.986, 0.092, 6.102], [8.055, 10.189, 9.935], [1.427, 7.761, 6.027], [8.323, 10.082, 7.058], [5.516, 6.113, 12.342], [2.963, 8.077, 12.47], [5.176, 6.732, 6.094], [1.083, 5.178, 8.68], [6.45, 5.825, 8.212], [5.37, 0.556, 8.241], [7.212, 10.033, 20.256], [7.584, 4.996, 19.156], [7.281, 4.715, 22.679], [0.081, 7.309, 18.431], [7.691, 1.27, 17.058], [4.841, 9.498, 16.599], [7.282, 8.496, 24.058], [0.286, 7.249, 22.476], [3.782, 4.72, 22.688], [5.532, 5.831, 22.962], [3.78, 8.498, 24.064], [8.869, 0.535, 20.85], [5.532, 0.587, 22.97], [0.282, 4.719, 22.688], [9.031, 1.95, 24.45], [3.978, 6.474, 18.926], [2.03, 1.954, 24.458], [3.781, 3.25, 24.082], [5.532, 1.952, 24.448], [-0.003, 7.757, 20.359], [7.984, 5.382, 17.225], [0.908, 2.992, 19.826], [2.032, 9.647, 24.495], [2.031, 4.399, 24.501], [9.904, 4.436, 17.748], [9.424, 6.267, 16.151], [9.028, 4.395, 24.5], [0.284, 9.973, 22.678], [3.774, 2.001, 22.495], [5.578, 5.982, 20.909], [2.03, 7.204, 24.441], [2.926, 5.542, 12.086], [7.28, 1.997, 22.493], [4.235, 3.226, 15.675], [10.456, 9.661, 12.96], [1.739, 0.955, 18.231], [9.519, 4.41, 14.184], [2.084, 6.409, 18.463], [0.468, 9.626, 17.081], [3.77, 7.249, 22.478], [0.395, 7.792, 16.232], [0.283, 8.497, 24.063], [5.534, 9.643, 24.49], [2.032, 0.593, 22.976], [7.282, 9.97, 22.672], [1.188, 5.708, 20.202], [8.597, 8.44, 20.247], [3.78, 9.974, 22.678], [10.358, 1.371, 19.676], [0.281, 3.25, 24.082], [4.165, 7.707, 20.405], [9.033, 7.2, 24.43], [10.111, 4.457, 19.71], [9.032, 5.83, 22.962], [2.031, 5.837, 22.967], [7.29, 6.794, 20.146], [6.666, 2.191, 18.572], [5.535, 4.396, 24.501], [6.162, 7.908, 15.126], [8.893, 2.938, 20.249], [5.53, 7.202, 24.428], [0.283, 2.002, 22.495], [7.281, 3.248, 24.078], [9.148, 6.033, 20.859], [1.969, 4.542, 14.358], [9.03, 9.64, 24.488], [1.06, 2.794, 16.038], [2.692, 2.636, 14.671], [9.033, 0.587, 22.971], [0.615, 9.899, 19.966], [7.28, 7.243, 22.474], [0.235, 4.612, 15.771], [7.749, 3.425, 16.554], [3.223, 1.789, 12.95], [1.541, 5.919, 16.573], [6.568, 8.8, 16.807], [6.46, 1.581, 15.466], [6.998, 10.172, 18.31], [9.616, 1.39, 17.786], [2.382, 8.196, 17.494], [7.176, 7.29, 17.947], [0.731, 0.879, 16.438], [6.006, 8.438, 20.336], [1.997, 8.05, 14.857], [3.964, 9.081, 14.622], [5.854, 0.874, 20.879], [4.075, 6.561, 14.463], [6.761, 2.97, 20.393], [2.143, 9.621, 18.742], [2.099, 7.969, 20.101], [2.317, 6.422, 13.643], [6.14, 6.19, 14.145], [5.338, 9.931, 13.22], [3.81, 9.625, 19.495], [7.765, 9.95, 16.065], [9.888, 0.713, 15.066], [6.265, 5.379, 16.009], [6.35, 4.196, 13.796], [6.11, 3.398, 15.423]]}, "run_times": ["melt and quench of 2 cells with the learned potential PET-MAD, 64 runs (171 atoms): 2,213 to 5,624 s each on 4 vCPUs (AMD EPYC, Intel Xeon).", "r²SCAN relaxation, 128 runs (171 atoms): 453 to 12,162 s each on 16 vCPUs (AMD EPYC, Intel Xeon).", "HSE06 single point, 4 runs (171 atoms): 829 to 1,451 s each on 16 vCPUs (Intel Xeon)."]}